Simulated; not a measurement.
{"formula": "Ag3ZrF7", "space_group": "Cm", "property": "phonon spectrum", "method": {"name": "harmonic phonons by finite displacements in r²SCAN", "program": "Our DFT code for the forces and phonopy 4.13 for the interpolation, with our own scripts for the force constants and sums", "known_error": "In our tests of r²SCAN, 11 of 136 crystals with a measured structure had an imaginary mode, and in 7 crystals whose lowest mode was at 20i to 73i cm⁻¹, VASP's lay within 9 cm⁻¹ of it."}, "notes": ["The LO–TO splitting is from Born charges and ε∞ found by perturbation theory in our DFT code with r²SCAN.", "The optical frequencies at Γ are without the shift of the longitudinal modes.", "The zone's boundary is listed only where a wave doubles the cell.", "A negative frequency is an imaginary one.", "Wavevectors q are in the reciprocal axes of the conventional cell.", "The remaining notes are on the crystal's structure and ground state.", "r²SCAN puts Cu's and Ag's filled d levels too high, so such a compound's gap is typically 1 to 2 eV too narrow, and can close."], "caution": "Some of these results are doubtful; see the notes after them.", "structure": {"cell": {"a": 7.73, "b": 7.612, "c": 6.272, "beta": 119.99}, "sites": [["Ag", "2a", 0, 0, 0], ["Ag", "4b", 0.0103, 0.214, 0.6062], ["Zr", "2a", 0.5563, 0, 0.1073], ["F", "2a", 0.3392, 0, 0.2043], ["F", "2a", 0.6304, 0, 0.8292], ["F", "2a", 0.8697, 0, 0.2804], ["F", "4b", 0.1453, 0.2884, 0.338], ["F", "4b", 0.3651, 0.1892, 0.8626]], "relaxed_in": "r²SCAN", "starting_structure": "a calculated one from the Alexandria database"}, "values": {"has_imaginary_modes": true, "most_imaginary_frequency_cm-1": -12, "most_imaginary_at": "q = (0, 0, 1/5)", "highest_frequency_cm-1": 554, "optical_frequencies_at_gamma_cm-1": [20, 43, 53, 65, 81, 91, 98, 102, 113, 119, 121, 148, 160, 168, 203, 206, 240, 256, 266, 278, 279, 322, 330, 345, 386, 399, 432, 437, 447, 546], "highest_longitudinal_frequency_at_gamma_cm-1": 554, "frequencies_at_zone_boundary_cm-1": {"q = (0, 0, 1/2)": [6, 33, 37, 49, 54, 57, 74, 77, 90, 93, 105, 106, 114, 125, 147, 152, 167, 208, 211, 244, 246, 262, 269, 285, 328, 340, 354, 389, 392, 435, 460, 519, 547], "q = (1/2, 1/2, 1/2)": [7, 38, 43, 54, 57, 62, 70, 82, 83, 100, 105, 125, 131, 137, 158, 164, 170, 195, 222, 244, 252, 268, 278, 299, 326, 340, 342, 390, 401, 432, 450, 485, 544], "q = (1, 0, 1/2)": [15, 31, 41, 50, 63, 76, 79, 82, 85, 101, 113, 115, 123, 151, 155, 173, 185, 190, 239, 261, 264, 266, 276, 298, 301, 343, 351, 404, 410, 429, 443, 453, 543], "q = (1, 0, 0)": [19, 35, 54, 60, 62, 67, 73, 77, 81, 111, 124, 128, 141, 150, 150, 161, 177, 202, 239, 242, 260, 268, 280, 303, 327, 331, 357, 391, 407, 423, 444, 478, 538], "q = (1/2, 1/2, 0)": [28, 36, 38, 44, 51, 62, 74, 92, 99, 108, 110, 118, 124, 139, 145, 154, 166, 201, 226, 239, 255, 266, 284, 307, 326, 330, 341, 399, 403, 428, 431, 512, 545]}, "dispersion_cm-1": {"(ζ, 0, 0)": {"ζ = 0": [0, 0, 0, 20, 43, 53, 66, 82, 91, 98, 102, 113, 121, 121, 148, 160, 186, 204, 205, 240, 258, 269, 279, 302, 327, 330, 346, 392, 399, 436, 447, 518, 550], "ζ = 1/2*": [32, 33, 44, 50, 57, 58, 79, 80, 100, 107, 111, 117, 129, 135, 151, 154, 162, 203, 222, 250, 261, 264, 268, 312, 320, 330, 345, 393, 399, 428, 465, 495, 544], "ζ = 1": [19, 35, 54, 60, 62, 67, 73, 77, 81, 111, 124, 128, 141, 150, 150, 161, 177, 202, 239, 242, 260, 268, 280, 303, 327, 331, 357, 391, 407, 423, 444, 478, 538]}, "(0, ζ, 0)": {"ζ = 0": [0, 0, 0, 41, 43, 57, 65, 81, 93, 98, 102, 119, 120, 124, 156, 160, 168, 203, 206, 256, 257, 266, 278, 297, 322, 332, 345, 386, 415, 432, 437, 505, 546], "ζ = 1/2*": [24, 36, 38, 51, 55, 62, 73, 82, 87, 106, 117, 121, 128, 131, 146, 161, 173, 200, 229, 248, 261, 263, 280, 305, 324, 330, 345, 394, 406, 430, 439, 492, 543], "ζ = 1": [19, 35, 54, 60, 62, 67, 73, 77, 81, 111, 124, 128, 141, 150, 150, 161, 177, 202, 239, 242, 260, 268, 280, 303, 327, 331, 357, 391, 407, 423, 444, 478, 538]}, "(0, 0, ζ)": {"ζ = 0": [0, 0, 0, 20, 44, 53, 76, 86, 91, 100, 102, 113, 120, 121, 148, 164, 181, 204, 205, 240, 256, 278, 279, 288, 322, 330, 350, 386, 399, 432, 447, 516, 549], "ζ = 1/6*": [-13, 17, 32, 36, 45, 52, 74, 87, 89, 100, 100, 108, 118, 121, 148, 163, 177, 206, 207, 241, 253, 274, 275, 287, 323, 333, 352, 387, 397, 433, 450, 517, 548], "ζ = 1/4*": [-12, 25, 36, 41, 53, 54, 72, 86, 89, 96, 100, 105, 116, 120, 148, 161, 173, 208, 208, 242, 250, 270, 273, 286, 325, 336, 353, 388, 395, 433, 454, 517, 548], "ζ = 1/2": [6, 33, 37, 49, 54, 57, 74, 77, 90, 93, 105, 106, 114, 125, 147, 152, 167, 208, 211, 244, 246, 262, 269, 285, 328, 340, 354, 389, 392, 435, 460, 519, 547]}}, "density_of_states": {"bin_width_cm-1": 40, "percent_of_modes": [7, 15, 14, 11, 7, 4, 11, 4, 8, 4, 5, 4, 2, 3], "percent_imaginary": 0.1}, "mean_frequency_cm-1": null, "zero_point_energy_meV_per_atom": null, "vibrational_entropy_J_per_K_mol_atoms": null, "isochoric_heat_capacity_J_per_K_mol_atoms": null}, "ground_state": {"method": "r²SCAN", "program": "our DFT code", "energy_above_hull_meV_per_atom": 15, "magnetic_order": "none"}, "notes_on_the_results": {"notes": ["The force constants are from frozen waves at 6 distinct wavevectors, on a superlattice that is at least 10 Å across. One more wave was calculated, where the interpolation was imaginary.", "There are imaginary modes at 1 of the 7 wavevectors that were calculated. The lowest calculated mode is 12i cm⁻¹ at q = (0, 0, 1/5). It has 57% of its kinetic energy on Ag, 32% on F and 11% on Zr, and moves the atoms mostly along b. F moves furthest. So the crystal would probably distort at 0 K, unless zero-point motion prevents it. Heat can make such a structure stable, which harmonic phonons can't show.", "The sums over the modes don't count as values, since they need every mode to be real. With every imaginary mode taken as a real one of the same size, the sums over the zone give a mean frequency of 214 cm⁻¹, a zero-point energy of 39.8 meV per atom, and at 298 K an entropy of 33.1 and a heat capacity of 22.2 J/(K·mol of atoms). The lowest gap in the spectrum runs from 357 to 386 cm⁻¹.", "The dispersion's lines are in the reciprocal axes of the conventional cell, and run from Γ up to the wave that doubles the primitive cell. A point with * is interpolated, which is least sure for the lowest branches, and can make a real mode imaginary. At ζ = 0 the longitudinal modes have their shift for that direction. A mode with * that lies below the lowest calculated one may be the interpolation's own error. Here the interpolation may well make the lowest modes too soft."]}, "run_times": {"this_property": ["Our DFT code, r²SCAN single point, 2 runs (11 atoms): 22 s (160 k-points) and 27 s (192 k-points) on 4 vCPUs (AMD EPYC).", "Our DFT code, r²SCAN single point, 180 runs: from 6 s (11 atoms, 192 k-points) to 61 s (55 atoms, 32 k-points) on 16 vCPUs (AMD EPYC), summing to 61 min.", "Our DFT code, r²SCAN DFPT permittivity and Born charges with their ground state (11 atoms, 100 k-points, further k-points of its own for the field's response): 29 s on 16 vCPUs (AMD EPYC).", "phonopy, phonon spectrum and thermal properties from given force constants (11 atoms): 5 s on 4 vCPUs (AMD EPYC).", "phonopy, phonon density of states from given force constants (11 atoms): 3 s on 4 vCPUs (AMD EPYC).", "phonopy, phonon dispersion from given force constants (11 atoms): 2 s on 4 vCPUs (AMD EPYC).", "Together these used 16 vCPU-hours."]}}